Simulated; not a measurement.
{"formula": "SrPdF6", "space_group": "R-3", "property": "band gap", "method": {"name": "HSE06, without phonons or spin–orbit coupling, but for the values that name the coupling", "program": "dft", "known_error": "We have no test on such crystals, and in our tests on nine compounds of Pd, Pt or Ir without moments, none an oxide, fluoride or chloride, HSE06 missed the measured gap by 0.3 eV on average, either way."}, "notes": ["If this gap lies between the filled and the empty d levels of Pd, excitations within that shell can absorb light far below it.", "Coordinates of k are in the reciprocal axes of the conventional cell."], "structure": {"cell": {"a": 7.133, "c": 6.892}, "sites": [["Sr", "3a", 0, 0, 0], ["Pd", "3b", 0, 0, 0.5], ["F", "18f", 0.068, 0.2345, 0.6745]], "relaxed_in": "r²SCAN", "starting_structure": "a guess, made by putting other elements into another crystal's structure, and relaxing or resizing it with learned potentials"}, "values": {"band_gap_eV": 4.35, "gap_type": "indirect", "valence_top_at": "zone-boundary point k = (0.5, 0.5, 0)", "conduction_bottom_at": "Γ", "least_direct_gap_eV": 4.43, "least_direct_gap_at": "zone-boundary point k = (0.5, 0.5, 0)", "band_gap_with_spin_orbit_eV": 4.32}, "ground_state": {"method": "r²SCAN", "program": "dft", "energy_above_hull_meV_per_atom": 0, "band_gap_eV": 2.59, "magnetic_order": "none"}, "notes_on_the_results": {"notes": ["The gap with spin–orbit coupling is HSE06's, less the 0.03 eV that the coupling takes from the gap in r²SCAN on this structure."]}, "run_times": {"this_property": ["HSE06 single point with band energies (8 atoms, 100 k-points, bands at 3 k-points): 13 s on 16 vCPUs (AMD EPYC).", "r²SCAN+SOC single point with band energies (8 atoms, 100 k-points, with a search for the band edges over many further k-points): 12 s on 16 vCPUs (AMD EPYC).", "Together these used 6.7 vCPU-minutes.", "Of these, the runs added for a study of the band edges with spin–orbit coupling (methods run: r²SCAN+SOC) used 3.2 vCPU-minutes.", "A calculation may also rest on runs that weren't added for it."]}}